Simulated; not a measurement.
{"formula": "Na2Ni5O10", "space_group": "P-1", "property": "effective masses", "method": {"name": "r²SCAN+U without spin–orbit coupling or phonons, as the bare bands' conductivity masses, averaged over each edge's carriers at 300 K", "program": "The DFT code and BoltzTraP2 26.3.1"}, "notes": ["A carrier's mass is the harmonic mean over directions.", "The distance to the next band is the least at one k-point, among the states within 0.1 eV of the edge.", "The moments are held in their order, which a real crystal may have lost at 300 K. Another order, even of nearly the same energy, can halve or double a heavy mass.", "Values are capped at 50 mₑ. A heavier mass is only rough, and the interpolation's noise can make it far too light.", "These masses can depend strongly on the U, and with the same U two codes differed by a quarter in one of our tests. Real carriers in such a crystal may hop as small polarons, which are left out.", "The remaining notes are on the crystal's structure and ground state.", "In our tests on oxides of divalent Mn or Ni, the gap in r²SCAN with a U was mostly too narrow, by up to 1.8 eV.", "r²SCAN+U can choose the wrong magnetic order, or give one to a crystal that really has none."], "caution": "Some of these results are doubtful; see the notes after them.", "structure": {"cell": {"a": 4.857, "b": 6.48, "c": 7.018, "alpha": 113.21, "beta": 96.38, "gamma": 104.73}, "sites": [["Na", "2i", 0.3648, 0.2637, 0.7678], ["Ni", "1a", 0, 0, 0], ["Ni", "2i", 0.2007, 0.404, 0.3996], ["Ni", "2i", 0.3992, 0.7973, 0.7994], ["O", "2i", 0.0917, 0.8868, 0.7145], ["O", "2i", 0.1094, 0.4941, 0.6682], ["O", "2i", 0.312, 0.3255, 0.1409], ["O", "2i", 0.3376, 0.8947, 0.0727], ["O", "2i", 0.4957, 0.7022, 0.5312]], "relaxed_in": "r²SCAN+U (U = 2.4 eV on Ni)", "starting_structure": "a calculated one from the Materials Project"}, "values": {"electron_mass_mₑ": 6.9, "electron_masses_by_direction_mₑ": {"at 12° from the normal to the bc plane": 5.1, "at 11° from [011]": 6.6, "at 7° from [01−1]": 12}, "electron_density_of_states_mass_mₑ": 8.3, "effective_density_of_conduction_states_at_300_K_per_cm3": 6e+20, "distance_to_the_next_conduction_band_of_its_spin_eV": 0.0, "hole_mass_mₑ": 15, "hole_masses_by_direction_mₑ": {"at 4° from [111]": 6.5, "at 17° from a": 25, "at 12° from [11−1]": "over 50"}, "hole_density_of_states_mass_mₑ": 14, "effective_density_of_valence_states_at_300_K_per_cm3": 1.3e+21, "distance_to_the_next_valence_band_of_its_spin_eV": 0.11}, "ground_state": {"method": "r²SCAN+U", "program": "dft", "energy_above_hull_meV_per_atom": 19, "magnetic_order": "antiferromagnetic"}, "notes_on_the_results": {"notes": ["Holes: 6.52 mₑ at 4° from [111], 25.4 at 17° from a and 110 at 12° from [11−1], with a harmonic mean of 14.9. Their density-of-states mass, with all bands and valleys, is 13.7 mₑ. At the edge's own wavevector, the next band of its spin lies 0.29 eV lower. Among the states within 0.1 eV of the edge, that vertical distance falls to about 0.11 eV.", "The gap of these bands, 0.80 eV, is well under HSE06's, 1.96, but HSE06 can overstate the gaps of such compounds, so either may be the nearer.", "The magnetic cell is twice as large as the crystal's primitive cell. That folds the bands, so the next band can be the same one, brought from another wavevector.", "A check of the slopes at some points suggests that the interpolation makes the electrons about 8% too heavy."], "on_the_method": {"known_error": "We have no test on magnets or on bands as narrow as its electrons' and holes', whose masses depend strongly on the functional and the U, and whose real carriers often hop as small polarons."}}, "run_times": {"this_property": ["r²SCAN+U single point with band energies, 5 runs (34 atoms, 120 k-points, spin-polarised): from 1.7 min (bands at 71 k-points) to 4.1 min (bands at 320 k-points) on 16 vCPUs (Intel Xeon), summing to 17 min.", "BoltzTraP2, band interpolation and Boltzmann transport (34 atoms, 22 bands, 599 irreducible k-points): 10 s on 4 vCPUs (AMD EPYC).", "Together these used 4.4 vCPU-hours."]}}